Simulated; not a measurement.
{"step": "O–H → H on another O, sought towards the channel's middle, in a cell of charge +1", "site": "one of the stack's own O atoms", "place": "2.0 Å into the amorphous InGaZn₄O₇ from interface 2, amorphous InGaZn₄O₇ over amorphous HfO₂", "stack": "amorphous HfO₂ on amorphous InGaZn₄O₇", "series": ["a proton's hop in amorphous InGaZn₄O₇, towards the channel's middle, in a stack of amorphous HfO₂ on amorphous InGaZn₄O₇, by its depth at interface 2, amorphous InGaZn₄O₇ over amorphous HfO₂"], "model": "The clean cell has 263 atoms and is 11.0 × 11.0 Å in the plane. It repeats 14 Å of amorphous InGaZn₄O₇ and 12 Å of amorphous HfO₂, with no vacuum. The periodic stack has 14 Å of amorphous InGaZn₄O₇ and 12 Å of amorphous HfO₂, with two abrupt interfaces and no hydrogen. Both glasses were melted and quenched together, with walls to keep their cations from mixing, on the learned potential NEP89, and then annealed on the learned potential PET-MAD, while a restraint kept the layers from polarising along the normal. This one was chosen from 10 that r²SCAN relaxed, by their energies, gaps, built-in fields and odd coordinations. r²SCAN aged it by keeping whichever of 560 local disturbances lowered it, and relaxed its atoms and its period at a fixed area. It is one model of many possible local structures.", "method": "Plane-wave PAW DFT in our DFT code, with waves that fade out about a cutoff of 510 eV and end at 561, the one k-point (¼, ¼, ¼) and 0.01 eV of Gaussian smearing. A model of springs sketched routes for this step, with its possible partners and the sides from which they meet. PET-MAD and another learned potential followed those, and proposed 2 routes. The meta-GGA r²SCAN took a single point at each one's top, and relaxed the ends of each, with all atoms free in a fixed lattice. It ran a climbing-image nudged elastic band of five inner images on 2 of them, and the one with about the lowest top is given, with a preference for the named bonds and for low ends. That path dipped under an end, so it was run again from the dip. The screened hybrid HSE06 then relaxed that route's ends and band again. The values in the double range-separated hybrid HISS are single points on HSE06's structures. A charge's periodic images are removed by this study's own solution of Komsa and Pasquarello's model for layered dielectrics. A band edge is the bulk's in the same functional, lined up by the potential in its layer. Every functional's start, top and end were solved with a search for lower electronic states. This is one step at one site of one model, and another mechanism can be lower. The energies have no vibrations, tunnelling or temperature.", "known_errors": "Against 10 measured activation energies of H₂'s reaction with dangling bonds and of the H's loss, with zero-point terms, HSE06 was 0.35 eV off on average (16% of their size). That missed our marks, but beat predicting no change between like cases. The others' mean misses were: HISS 0.36 eV (17%), r²SCAN 0.39 eV (18%). At the Si and Ge of a channel, its barriers counted from H₂ in the gas were on average 0.33 eV too low (21%), and its energies to free an H atom 0.48 eV too high (18%). Some of the measured barriers count from H₂ dissolved in the oxide, which could move that first error by 0.1 eV (6%) either way. Those are all in Si, SiGe, SiC or SiO₂, and no other material's, passivant's or step's energy was checked. In 162 cases drawn at random, a wider search from another seed found a top over 0.1 eV lower in r²SCAN for 11, by up to 1.05 eV (65% of its barrier). In 124 cases, VASP's r²SCAN barrier on the same structures differed by 0.01 eV on average (0.9%).", "notes": ["In r²SCAN another route's start, with the reactants placed otherwise, lies 0.50 eV under this one's, so the barrier from there is that much higher."], "conventions": "The reaction energy is the end's less the start's. Each is this route's own local minimum, with the reactants or the products side by side, and their lowest form can lie well under it. Atoms keep their numbers in the clean stack, but for added ones and the site's own H, which follow those, and z runs across the layers. Each near atom is given in one periodic image, so a bond may cross the cell's edge. An IAO charge is an atom's charge in our DFT code's intrinsic atomic orbitals. This thin cell's gap is wider than the bulk's, so it can hold a carrier on atoms that it would leave in a thick layer.", "bonds_in_HSE06": {"broken": ["Zn23–O215", "Zn65–O215", "O249–H264"], "formed": ["Zn65–O249", "O215–H264"]}, "barrier_eV": {"HSE06": 0.92, "HISS": 0.94, "r²SCAN": 0.96}, "reverse_barrier_eV": {"HSE06": 1.18, "HISS": 1.24, "r²SCAN": 1.19}, "reaction_energy_eV": {"HSE06": -0.26, "HISS": -0.3, "r²SCAN": -0.22}, "agreement_of_the_functionals": {"spread_of_the_barrier": "0.04 eV, or 4% of HSE06's barrier", "all_give_the_reaction_energy_one_sign": true}, "paths": {"HSE06": {"distance_along_it_angstrom": [0.0, 0.96, 1.85, 2.57, 3.3, 3.91, 4.65], "uncorrected_energy_eV": [0.0, 0.3, 0.91, 0.48, 0.04, -0.18, -0.27], "lengths_angstrom": {"Zn23–O215": [2.23, 2.66, 2.76, 2.93, 2.91, 2.83, 2.76], "Zn65–O215": [2.0, 1.99, 2.03, 2.1, 2.12, 2.2, 2.44], "Zn65–O249": [3.01, 3.07, 2.97, 3.05, 2.88, 2.52, 2.17], "O215–H264": [2.48, 2.01, 1.21, 0.97, 0.96, 0.97, 0.97], "O249–H264": [0.97, 0.96, 1.2, 1.8, 2.34, 2.59, 2.7]}}, "r²SCAN": {"distance_along_it_angstrom": [0.0, 0.99, 1.92, 2.62, 3.31, 4.02, 4.68], "uncorrected_energy_eV": [0.0, 0.29, 0.95, 0.53, 0.11, -0.15, -0.23], "lengths_angstrom": {"Zn23–O215": [2.22, 2.65, 2.76, 2.93, 2.92, 2.83, 2.77], "Zn65–O215": [2.01, 1.99, 2.04, 2.11, 2.12, 2.21, 2.44], "Zn65–O249": [3.0, 3.07, 2.98, 3.06, 2.89, 2.47, 2.16], "O215–H264": [2.51, 2.05, 1.22, 0.97, 0.97, 0.97, 0.98], "O249–H264": [0.97, 0.97, 1.21, 1.81, 2.31, 2.59, 2.71]}}}, "hydrogen's_vibrations_in_r²SCAN": {"moving_atoms_with_all_others_held": ["H264"], "harmonic_modes_per_cm": {"start": [748, 984, 3463], "top": ["1009i", 1253, 1740], "end": [749, 1063, 3404]}, "zero_point_energy_to_add_eV": {"barrier": {"H": -0.137, "D": -0.097}, "reverse_barrier": {"H": -0.138, "D": -0.097}, "reaction_energy": {"H": 0.001, "D": 0.001}}}, "rates": {"about": "Estimates as (kT/h) exp(−barrier/kT), with any zero-point term above, and with no entropy or tunnelling. They are for atoms that already lie as at that end, so the supply of a reactant isn't in them. A barrier under 0.15 eV has none, nor has a path with no top between its ends, or an end that is held or that lies over a dip. The isotope ratio is from the harmonic partition functions of the modes above. An error of 0.1 eV is a factor of 18 at 125 °C, and of 6 at 400 °C.", "forward at 125 °C": {"log10_per_second": {"HSE06": 3.0, "HISS": 2.8, "r²SCAN": 2.5}, "spread_in_decades": 0.5, "rate_over_that_with_D_for_every_moving_H": 3.6}, "forward at 400 °C": {"log10_per_second": {"HSE06": 7.3, "HISS": 7.1, "r²SCAN": 7.0}, "spread_in_decades": 0.3, "rate_over_that_with_D_for_every_moving_H": 2.3}, "reverse at 125 °C": {"log10_per_second": {"HSE06": -0.3, "HISS": -1.0, "r²SCAN": -0.4}, "spread_in_decades": 0.7, "rate_over_that_with_D_for_every_moving_H": 3.6}, "reverse at 400 °C": {"log10_per_second": {"HSE06": 5.3, "HISS": 4.9, "r²SCAN": 5.3}, "spread_in_decades": 0.4, "rate_over_that_with_D_for_every_moving_H": 2.3}}, "electrons_in_HSE06": {"gap of amorphous InGaZn₄O₇, eV": 2.47, "start": {"iao_charges": {"H264": 0.34, "O215": -1.16, "O249": -0.91}}, "top": {"iao_charges": {"H264": 0.3, "O215": -1.08, "O249": -1.04}}, "end": {"iao_charges": {"H264": 0.34, "O215": -0.93, "O249": -1.15}}}, "ends_in_HSE06": {"start": [{"atom": "H264", "bonds_angstrom": {"O249": 0.968}}, {"atom": "O215", "bonds_angstrom": {"Ga2": 1.874, "Zn65": 1.999, "Zn63": 2.033, "Zn23": 2.235}, "bond_angles_degrees": [87.9, 92.6, 115.0, 116.9, 117.8, 120.8]}, {"atom": "O249", "bonds_angstrom": {"H264": 0.968, "Ga2": 2.038, "Zn45": 2.098, "Zn23": 2.123}, "bond_angles_degrees": [83.0, 91.4, 93.1, 99.1, 121.6, 146.8]}], "end": [{"atom": "H264", "bonds_angstrom": {"O215": 0.972}}, {"atom": "O215", "bonds_angstrom": {"H264": 0.972, "Ga2": 1.961, "Zn63": 2.05}, "bond_angles_degrees": [89.5, 100.8, 138.2]}, {"atom": "O249", "bonds_angstrom": {"Ga2": 1.916, "Zn23": 1.96, "Zn45": 2.041, "Zn65": 2.166}, "bond_angles_degrees": [86.0, 96.8, 106.0, 108.7, 114.9, 134.1]}]}, "near_atoms_in_HSE06_angstrom": {"start": {"H264": [0.09, -1.05, -0.84], "O249": [0.26, -0.24, -1.35], "O215": [-0.38, 0.5, 1.04], "Ga2": [-1.23, 0.92, -0.58], "Zn23": [1.64, 0.49, 0.08], "Zn65": [-0.14, -1.46, 1.38], "O221": [1.91, -1.04, 1.53], "O126": [-2.68, -0.02, -1.05], "Zn45": [0.83, -1.59, -2.85], "Zn63": [-0.77, 1.7, 2.63], "O107": [2.35, 2.15, 0.8], "O121": [-1.49, 2.68, -0.85], "O222": [-0.09, -3.19, 0.4], "Ga8": [1.85, 0.01, 3.09], "In18": [-2.42, -1.88, -1.93], "O74": [-1.49, -2.03, 2.6], "O189": [3.26, 0.46, -1.12], "O257": [-0.68, -2.84, -2.64], "O89": [1.17, 1.67, 3.36], "O198": [2.44, -2.44, -2.11], "O216": [-2.57, 1.03, 3.2], "O128": [-0.32, 3.59, 2.29], "O242": [1.69, -0.33, -4.1], "Zn66": [1.69, 3.33, 2.27]}, "top, those over 0.1 Å from the start": {"H264": [0.0, 0.0, 0.0], "O249": [0.35, 0.01, -1.14], "O215": [-0.64, 0.37, 0.96], "Ga2": [-1.27, 1.07, -0.82], "Zn23": [1.94, 0.41, 0.0], "Zn65": [-0.17, -1.58, 1.31], "O126": [-2.67, 0.08, -1.29], "Zn45": [0.83, -1.44, -2.52], "O121": [-1.49, 2.82, -0.94], "O222": [-0.07, -3.31, 0.43], "O189": [3.47, 0.49, -1.17], "O242": [1.65, -0.28, -4.0]}, "end, those over 0.1 Å from the start": {"H264": [0.3, 1.42, 1.09], "O249": [0.19, -0.37, -0.93], "O215": [-0.52, 0.91, 1.19], "Zn23": [1.84, 0.27, -0.09], "Zn65": [-0.13, -1.48, 0.9], "Zn45": [0.79, -1.5, -2.53], "Zn63": [-0.9, 1.88, 2.95], "O107": [2.27, 2.02, 0.77], "O222": [-0.1, -3.38, 0.36], "O74": [-1.37, -1.78, 2.39], "O189": [3.41, 0.43, -1.18], "O216": [-2.64, 1.09, 3.31], "O242": [1.64, -0.3, -3.97]}}, "other_routes_in_r²SCAN": ["Its top lies 0.20 eV over the given one's."], "run_times": ["r²SCAN relaxation in our DFT code (263 atoms): 108 s on 16 vCPUs (AMD EPYC).", "r²SCAN single point with a search for lower states in our DFT code, 4 runs (263 to 264 atoms): 173 to 319 s each on 32 vCPUs (AMD EPYC, Intel Xeon).", "sketches of the reaction's routes from a model of springs: 5 s on 2 vCPUs (AMD EPYC).", "searches for saddles and their ends with a learned potential, and not DFT (264 atoms): 31 s on one shared H100.", "r²SCAN single point in our DFT code, 2 runs (264 atoms): 96 to 120 s each on 16 vCPUs (AMD EPYC).", "r²SCAN relaxation of a reaction's end in our DFT code, 6 runs (264 atoms): 191 to 388 s each on 16 vCPUs (AMD EPYC, Intel Xeon).", "search of the reaction's routes with the learned potential PET-MAD (264 atoms): 672 s on 16 vCPUs (AMD EPYC).", "r²SCAN elastic band in our DFT code, 3 runs (264 atoms): 650 to 919 s each on 32 vCPUs (AMD EPYC).", "HSE06 relaxation in our DFT code (263 atoms): 42 s on one H200.", "HSE06 single point with a search for lower states in our DFT code (263 atoms): 1,211 s on 32 vCPUs (AMD EPYC).", "HSE06 relaxation of a reaction's end in our DFT code, 2 runs (264 atoms): 28 to 34 s each on one H200.", "HSE06 elastic band in our DFT code (264 atoms): 122 s on one H200.", "HSE06 single point with a search for lower states in our DFT code (264 atoms): 65 s on one H100.", "HSE06 single point with a search for lower states in our DFT code, 2 runs (264 atoms): 60 to 62 s each on one H200.", "HISS single point with a search for lower states in our DFT code, 2 runs (264 atoms): 92 to 105 s each on one H200.", "HISS single point with a search for lower states in our DFT code (263 atoms): 1,617 s on 32 vCPUs (AMD EPYC).", "HISS single point with a search for lower states in our DFT code (264 atoms): 102 s on one H100.", "r²SCAN displacements of hydrogen in our DFT code, 3 runs (264 atoms): 375 to 440 s each on 16 vCPUs (AMD EPYC)."]}